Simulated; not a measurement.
{"formula": "Nb6InSb", "space_group": "Pm-3", "property": "surface energy and work function", "of": {"face": "(1 1 0)", "terminations": ["InSb, with 2 Nb at 0.94 Å beneath it as cut", "2 Nb, with 2 Nb at 0.94 Å and 2 Nb at 1.87 Å beneath it as cut"]}, "method": {"name": "r²SCAN on a slab", "program": "dft", "known_error": "In our r²SCAN tests on four faces of Fe and Ni, work functions were 0.25 to 1.0 eV too low, and Fe's mean surface energy matched measurement; other magnets' are untested."}, "notes": ["The slab was started in the crystal's magnetic order, and no other was tried at the face.", "The surface stress is rough: in our test on one face of a metal, it went from 0.8 to 1.9 N/m with the mesh and the thickness.", "The cut breaks 25.2 Nb–Nb (2.61 to 3.24 Å), 15.1 Nb–In (2.97 Å) and 15.1 Nb–Sb (2.95 Å) bonds per nm², for the two new faces together.", "The slab's two sides differ, so its energy and stress are their means, and any pair of numbers is in the order of the terminations.", "The slab is bare and stoichiometric. A learned potential (PET-OMat) chose its cut and starting positions, from which r²SCAN relaxed it, with its middle held. A reconstruction may have been missed, and no other thickness was tried.", "The values leave out spin–orbit coupling."], "caution": "The crystal's structure or ground state is in some doubt; see the notes after the results.", "values": {"mean_surface_energy_J_per_m2": 2.06, "work_function_eV": [4.42, 3.61], "mean_tensile_surface_stress_averaged_over_directions_N_per_m": 3.1, "outer_atoms_move_out_from_slab_middle_A": [{"Sb": -0.09, "In": -0.07}, {"Nb": -0.14}]}, "structure": {"cell": {"a": 5.297}, "sites": [["Nb", "6f", 0.254, 0, 0.5], ["In", "1a", 0, 0, 0], ["Sb", "1b", 0.5, 0.5, 0.5]], "relaxed_in": "r²SCAN", "starting_structure": "a calculated one, made by putting other elements into a structure from the Materials Project or the Crystallography Open Database and relaxing it with the learned potential PET-OMat", "slab": {"atoms": 24, "thickness_A": 11.2, "surface_cell": {"a": 5.3, "b": 7.49, "gamma": 90.0}}}, "ground_state": {"method": "r²SCAN", "program": "dft", "energy_above_hull_meV_per_atom": 21, "magnetic_order": "ferromagnetic", "kind_of_order_is_decided_in_this_method": false}, "notes_on_the_results": {"notes": ["Another cut of this face gives 2.1 J/m², as the mean of its two sides.", "Another cut of this face gives 2.09 J/m².", "The remaining notes are on the crystal's structure and ground state.", "The magnetic order is undecided, since the lowest states are too close to rank with confidence. DFT often gives a metal weak moments that the real one lacks, so this one's may not be real."]}, "run_times": {"this_property": ["The learned potential PET-OMat, first guess at the structure, which DFT may not use (8 atoms): 13 s on 4 vCPUs (Intel Xeon).", "The learned potential PET-OMat, screening and relaxations of candidate slabs, 3 runs (at most 96 atoms): from 51 s (1 face) to 2.0 min (9 faces) on 16 vCPUs, summing to 4.0 min.", "r²SCAN relaxation in a fixed cell, 6 runs (spin-polarised, cell with vacuum): from 2.9 min (24 atoms, 35 k-points, 6 steps) to 25 min (40 atoms, 20 k-points, 7 steps) on 16 vCPUs, summing to 67 min.", "r²SCAN relaxation in a fixed cell (40 atoms, 20 k-points, spin-polarised, cell with vacuum, 8 steps): 17 s on one H100 GPU.", "r²SCAN relaxation in a fixed cell (16 atoms, 49 k-points, spin-polarised, cell with vacuum, 11 steps): 12 min on 4 vCPUs (Intel Xeon 6975P-C).", "r²SCAN single point, 9 runs: from 76 s (16 atoms, 864 k-points) to 10 min (48 atoms, 44 k-points, spin-polarised, cell with vacuum) on 16 vCPUs (Intel Xeon), summing to 30 min.", "r²SCAN single point, 9 runs: from 1.9 min (8 atoms, 1,584 k-points, spin-polarised) to 4.5 min (8 atoms, 1,440 k-points) on 4 vCPUs, summing to 29 min.", "r²SCAN single point, 2 runs (spin-polarised): 6 s (16 atoms, 858 k-points) and 10 s (32 atoms, 66 k-points, cell with vacuum) on one H100 GPU.", "Together these used 30 vCPU-hours and 32 s of an H100.", "These runs were for 6 cuts of its faces together."]}}